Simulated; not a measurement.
{"material": "amorphous LaAlO₃", "defect": "Al in place of La", "method": "These results are calculated by density functional theory, in the hybrid HSE06 unless a key names another functional. The film is modelled by 6 periodic cells, with no surface, which were chosen from 8 for a low energy and a wide gap. First the learned potential PET-MAD-S 1.6 quenched them from the melt at about 60 K/ps, with springs to keep hot anions from pairing. r²SCAN then aged each by keeping whichever of over 100 local disturbances lowered it, and r²SCAN+rVV10 relaxed it to zero stress. Plain r²SCAN then relaxed its atoms once more. Each site is a random La atom of a cell. The film only relaxes about the defect, and isn't melted or annealed with it, so an impurity that was there during growth may be bonded otherwise. Our plane-wave PAW DFT code relaxed each charge at fixed volume and spin, first in r²SCAN (500 eV) from distorted starts and from the neighbouring charges' structures, and then in HSE06 (450 eV) from the best of those, at the k-point (¼, ¼, ¼), with Γ too for the band edges. Spin–orbit coupling and zero-point motion are left out. Charged cells have Kumagai and Oba's correction, and vertical levels that of Gake et al., both in our own code, with the film's dielectric constants from perturbation theory in r²SCAN, at Γ in one to three of its cells.", "known_error": "In our tests, mostly on vacancies, H and main-group guests in oxides and nitrides, a site's thermodynamic level in HSE06 moved by 0.05 eV in VASP at the same structures (root mean square), by 0.2 in a cell four times as large, and by 0.2 with 60% more starts, which moved a mean of six sites by 0.1. Most hardly moved, and a few by 1 eV or more. Those starts moved HSE06's vertical levels by 0.4 eV, and formation energies in both HSE06 and r²SCAN by 0.2, apart from two sites in Si₃N₄. Where we compared them, HSE06's gaps of such cells lay from about 1.5 eV under measured ones (SiO₂ and AlN) to about 1 over (Nb₂O₅), so whether a level near an edge is in a real film's gap isn't settled.", "check_against_measurements": "In HSE06, eleven vertical levels in amorphous oxides were 0.9 eV from measured absorption, photoemission and detrapping energies (root mean square), which misses our bar of 0.6, though an absorption also has the attraction that these leave out. The error in a change was 1.2 eV, against 2.1 for predicting none. HSE06's thermodynamic levels in two silicate glasses failed against redox potentials in melts: under 80% of pairs were in order, and changes were worse than predicting none. A melt compensates each charge and these cells don't, and the errors follow the defect's charge, by about 1 eV for each unit.", "definitions": "A level is the Fermi level at which two relaxed charges are equal in energy, whatever barrier lies between them. A vertical level keeps the atoms of its first charge, and has no attraction between electron and hole. Each method's edges are its own highest filled and lowest empty levels of the same cell with nothing added. They can be tail states, and they and the film's own traps can lie on the miscoordinated atoms that a fast quench leaves. U is the level at which a charge gains an electron less that at which it loses one. It is given only at sites where every carrier is on or beside the defect, and the spin on the Al changes in both steps with no bond between anions made or broken, so its mean needn't be the difference of the mean levels. A carrier counts as spread if under about half of it lies in a sphere of 15 atoms' volume. So small a cell can't hold a shallow, hydrogen-like state. A state with no unpaired electron is spin-restricted. Each method has its own state of each charge, which is the lowest that it found, except that one with a spread carrier has to be 0.7 eV lower to count, and one with a carrier trapped elsewhere 0.5 eV. Charges that weren't tried can be lower, as the film itself can trap further carriers. A bond is any contact within 0.45 Å of the covalent radii's sum that no third atom bridges at over 80°. Formation energies have the Fermi level at the method's own valence edge, and exchange atoms with fcc Al and double hcp La. They leave out what the glass itself gained, where undoing the defect shows a gain. If the Al held all the change, its formal valence would be the charge plus 3. An atom's spin or share is that in its Voronoi cell.", "charges_tried": ["+1", "0", "−1"], "site": "4 of 6", "place_angstrom": [6.2, 6.78, 4.0], "bonds_of_the_La_that_was_there_in_r2scan": "O at 2.27, O at 2.42, O at 2.48, O at 2.60, O at 2.64, O at 2.73, O at 2.81, O at 2.97 Å", "the_host_cells_atoms_by_number_of_bonds_in_r2scan": {"Al": {"4": 18, "5": 3}, "La": {"5": 1, "6": 6, "7": 10, "8": 4}, "O": {"3": 24, "4": 37, "5": 2}}, "structure_before_relaxing_made_from_the_r2scan_host": {"lattice_angstrom": [[11.902, 0.351, 0.035], [0.346, 11.219, -0.423], [0.026, -0.409, 11.36]], "positions_angstrom": {"Al1": [9.3, 8.89, 8.03], "Al2": [11.75, 7.16, 7.25], "Al3": [11.86, 4.49, 6.2], "Al4": [4.35, 1.67, 6.8], "Al5": [8.43, 8.56, 0.82], "Al6": [2.98, 4.96, 9.39], "Al7": [7.0, 9.37, 9.69], "Al8": [3.85, 4.18, 2.3], "Al9": [6.9, 2.57, 5.66], "Al10": [3.5, 7.81, 3.26], "Al11": [11.81, 8.93, 9.89], "Al12": [4.44, 10.61, 8.64], "Al13": [4.52, 2.49, 10.44], "Al14": [7.47, 3.2, 0.11], "Al15": [6.92, 3.77, 2.6], "Al16": [9.24, 3.97, 4.76], "Al17": [11.14, 1.96, 3.05], "Al18": [2.06, 10.48, 10.51], "Al19": [3.44, 1.39, 0.8], "Al20": [4.9, 1.44, 3.65], "Al21": [9.99, 2.93, 9.36], "La22": [5.13, 9.78, 1.43], "La23": [1.77, 1.89, 4.65], "La24": [2.36, 7.33, 0.39], "La25": [8.06, 5.72, 7.54], "La26": [3.8, 4.68, 5.91], "La27": [9.76, 8.42, 4.97], "La28": [6.03, 10.13, 5.41], "La29": [9.62, 0.05, 11.1], "La30": [11.67, 9.86, 2.2], "La31": [1.97, 9.15, 6.77], "La32": [8.18, 0.57, 3.15], "La33": [9.5, 5.98, 2.02], "La34": [11.05, 5.88, 10.09], "La35": [6.25, 5.96, 11.46], "La36": [5.01, 7.25, 8.21], "La37": [10.38, 0.74, 6.16], "La38": [7.34, 1.38, 8.5], "La39": [1.22, 1.65, 8.37], "La40": [0.93, 6.02, 3.69], "La41": [1.05, 3.59, 0.58], "O42": [6.67, 6.02, 9.24], "O43": [5.27, 9.36, 9.53], "O44": [6.36, 11.12, 3.05], "O45": [8.87, 2.27, 10.58], "O46": [7.46, 8.31, 5.11], "O47": [4.96, 0.54, 7.99], "O48": [7.23, 2.28, 1.58], "O49": [0.37, 2.91, 2.79], "O50": [3.19, 5.73, 7.82], "O51": [6.2, 2.88, 10.28], "O52": [7.64, 4.69, 0.99], "O53": [12.26, 10.57, 10.26], "O54": [4.11, 6.01, 10.33], "O55": [9.74, 10.0, 6.77], "O56": [2.66, 10.66, 8.82], "O57": [8.08, 4.72, 3.63], "O58": [3.86, 3.14, 0.79], "O59": [9.28, 10.05, 1.13], "O60": [11.23, 5.34, 0.81], "O61": [9.39, 4.5, 8.97], "O62": [1.52, 5.15, 10.35], "O63": [2.8, 2.41, 6.84], "O64": [12.05, 8.43, -0.02], "O65": [2.43, 5.17, 1.93], "O66": [9.97, 7.36, 7.38], "O67": [11.64, 3.03, 9.91], "O68": [3.3, 3.22, 9.47], "O69": [9.7, 1.56, 8.29], "O70": [3.51, 6.43, 4.32], "O71": [8.2, 3.64, 6.13], "O72": [6.38, 2.58, 3.97], "O73": [10.9, 7.7, 3.02], "O74": [7.8, 10.93, 9.62], "O75": [3.91, 0.74, 2.31], "O76": [11.94, 5.48, 7.62], "O77": [9.17, 7.18, 0.04], "O78": [2.93, 9.75, 0.13], "O79": [1.45, 4.36, 5.23], "O80": [5.48, 4.82, 2.44], "O81": [4.25, 0.88, 5.23], "O82": [11.83, 2.78, 6.47], "O83": [4.68, 8.94, 3.89], "O84": [0.63, 7.84, 8.44], "O85": [10.08, 10.42, 3.91], "O86": [5.85, 6.05, 6.28], "O87": [10.1, 9.11, 9.56], "O88": [4.31, 0.71, 10.6], "O89": [1.86, 8.15, 2.77], "O90": [4.45, 7.54, 1.73], "O91": [7.6, 8.51, 8.27], "O92": [3.75, 3.02, 3.64], "O93": [6.97, 8.97, -0.08], "O94": [0.71, -0.14, 6.87], "O95": [4.27, 9.36, 7.08], "O96": [5.56, 2.94, 6.74], "O97": [7.63, 7.64, 2.16], "O98": [1.78, 1.26, 0.33], "O99": [10.35, 1.06, 1.81], "O100": [12.06, 0.73, 3.94], "O101": [12.3, 7.82, 5.73], "O102": [7.41, 0.93, 6.06], "O103": [10.54, 5.09, 5.1], "O104": [9.74, 2.4, 4.11], "Al105": [6.2, 6.78, 4.0]}}, "gap_in_hse06_ev": 5.37, "gap_in_r2scan_ev": 4.31, "levels": [{"charges": "+1/0", "above_valence_edge_in_hse06_ev": 0.69, "below_conduction_edge_in_hse06_ev": 4.69, "above_valence_edge_in_r2scan_ev": 0.03, "notes_on_hse06": ["Here the spin changes on the atoms beside the Al, and hardly on the Al itself."]}, {"charges": "0/−1", "above_valence_edge_in_hse06_ev": 4.79, "below_conduction_edge_in_hse06_ev": 0.58, "above_valence_edge_in_r2scan_ev": 4.04, "notes_on_hse06": ["Here a carrier lies mainly on the film's atoms beyond the defect's first neighbours at charge −1, in a trap that the film has anyway or that the defect made."]}], "vertical_levels": [{"from_charge": "+1", "to_charge": "0", "above_valence_edge_in_hse06_ev": 2.9, "below_conduction_edge_in_hse06_ev": 2.47}], "gained_by_the_glass_itself_in_hse06_ev": 0.02, "gained_by_the_glass_itself_in_r2scan_ev": 0.02, "states_in_hse06": [{"charge": "+1", "unpaired_electrons": 1, "carriers": "on or beside the defect", "lowest_of_the_charges_tried_at_fermi_levels": "below 0.69 eV", "formation_energy_in_r2scan_ev": 1.84, "correction_included_in_hse06_ev": -0.17, "bonds_of_the_added_Al": "O at 1.74, O at 1.74, O at 1.79, O at 1.83 Å", "atoms_with_most_spin": [{"atom": "O83", "spin": 0.65, "from_the_added_atom_angstrom": 2.8, "bonds": "Al at 1.82, La at 2.65, La at 2.66 Å"}, {"atom": "O95", "spin": 0.35, "from_the_added_atom_angstrom": 1.8, "bonds": "Al at 1.83, La at 2.52, La at 2.56, La at 2.64 Å"}], "other_minima": [{"uncorrected_energy_over_this_in_hse06_ev": -0.23, "unpaired_electrons": 1, "carriers": "some trapped elsewhere in the film"}, {"uncorrected_energy_over_this_in_hse06_ev": 0.11, "unpaired_electrons": 1}], "unpaired_electrons_tried_in_either_method": [1], "starts": {"HSE06": 3, "r²SCAN": 15}, "largest_force_ev_per_angstrom": 0.022, "relaxed_positions_of_atoms_that_moved_over_0.15_angstrom": {"Al1": [9.3, 8.87, 7.86], "Al2": [11.74, 7.15, 7.09], "Al5": [8.5, 8.59, 0.66], "Al6": [2.99, 4.87, 9.57], "Al7": [7.09, 9.33, 9.57], "Al10": [3.5, 7.85, 3.41], "Al11": [11.89, 8.95, 9.68], "Al12": [4.56, 10.91, 8.95], "Al13": [4.56, 2.52, 10.59], "La22": [5.16, 9.92, 1.21], "La24": [2.31, 7.34, 0.54], "La25": [8.02, 5.73, 7.79], "La26": [3.71, 4.67, 6.05], "La27": [9.19, 8.38, 4.75], "La28": [6.04, 10.33, 5.35], "La30": [11.51, 9.81, 2.29], "La31": [2.05, 9.02, 6.49], "La32": [8.14, 0.67, 3.04], "La35": [6.19, 6.02, 11.85], "La36": [4.94, 7.14, 8.63], "La39": [1.1, 1.5, 8.36], "La40": [0.68, 5.9, 3.63], "O42": [6.61, 5.98, 9.51], "O43": [5.37, 9.44, 9.3], "O46": [6.82, 8.19, 4.93], "O49": [0.41, 2.76, 2.84], "O50": [3.21, 5.64, 8.01], "O53": [12.34, 10.6, 10.03], "O54": [4.06, 5.94, 10.58], "O55": [9.32, 9.99, 6.54], "O56": [2.84, 10.68, 8.76], "O57": [8.27, 4.5, 3.48], "O59": [9.33, 10.09, 0.99], "O60": [11.41, 5.52, 1.06], "O62": [1.54, 5.09, 10.49], "O64": [12.15, 8.5, -0.19], "O65": [2.45, 5.2, 2.1], "O66": [9.96, 7.41, 7.06], "O70": [4.08, 6.61, 4.52], "O73": [10.73, 7.73, 3.14], "O74": [7.9, 10.87, 9.47], "O77": [9.34, 7.25, -0.09], "O78": [3.04, 9.75, 0.0], "O80": [5.47, 4.78, 2.26], "O83": [3.77, 9.3, 4.48], "O84": [0.67, 7.84, 8.24], "O85": [9.85, 10.37, 3.84], "O86": [5.78, 6.08, 6.66], "O87": [10.2, 9.16, 9.32], "O88": [4.41, 0.72, 10.82], "O89": [1.82, 7.93, 2.86], "O90": [4.42, 7.92, 1.9], "O91": [7.69, 8.3, 8.28], "O94": [0.62, -0.3, 6.9], "O95": [4.53, 8.58, 6.46], "O97": [7.8, 7.72, 2.02], "O100": [12.0, 0.59, 4.0], "O101": [12.54, 7.7, 5.64], "O102": [7.3, 1.02, 6.1], "O103": [10.62, 4.97, 5.04], "O104": [9.75, 2.25, 4.22], "Al105": [5.42, 7.31, 5.48]}}, {"charge": "0", "unpaired_electrons": 0, "lowest_of_the_charges_tried_at_fermi_levels": "above 0.69 eV and below 4.79 eV", "formation_energy_in_r2scan_ev": 1.87, "bonds_of_the_added_Al": "O at 1.75, O at 1.75, O at 1.79, O at 1.81 Å", "unpaired_electrons_tried_in_either_method": [0], "starts": {"HSE06": 2, "r²SCAN": 14}, "largest_force_ev_per_angstrom": 0.023, "relaxed_positions_of_atoms_that_moved_over_0.15_angstrom": {"Al1": [9.29, 8.88, 7.88], "Al6": [2.93, 4.85, 9.5], "Al11": [11.88, 8.94, 9.74], "Al12": [4.58, 10.86, 8.95], "La25": [8.0, 5.75, 7.73], "La27": [9.16, 8.42, 4.67], "La28": [5.94, 10.29, 5.25], "La31": [2.07, 8.98, 6.65], "La32": [8.18, 0.71, 3.02], "La35": [6.17, 5.99, 11.71], "La36": [4.89, 7.16, 8.59], "La39": [1.14, 1.5, 8.35], "La40": [0.78, 5.97, 3.69], "O42": [6.59, 5.98, 9.45], "O43": [5.39, 9.42, 9.36], "O46": [6.85, 8.15, 5.09], "O50": [3.15, 5.64, 7.96], "O53": [12.36, 10.58, 10.06], "O54": [4.04, 5.85, 10.51], "O55": [9.31, 10.02, 6.57], "O56": [2.85, 10.6, 8.79], "O57": [8.29, 4.52, 3.47], "O59": [9.38, 10.16, 0.97], "O60": [11.3, 5.44, 0.95], "O66": [9.95, 7.41, 7.08], "O70": [4.04, 6.65, 4.52], "O80": [5.47, 4.79, 2.22], "O83": [4.38, 9.34, 3.72], "O85": [9.91, 10.4, 3.83], "O86": [5.72, 6.07, 6.64], "O87": [10.2, 9.17, 9.33], "O88": [4.41, 0.75, 10.76], "O89": [1.91, 7.94, 2.84], "O91": [7.71, 8.28, 8.39], "O94": [0.65, -0.32, 6.92], "O95": [4.45, 8.58, 6.53], "O97": [8.06, 7.97, 2.36], "O101": [12.58, 7.71, 5.71], "O102": [7.31, 1.03, 6.08], "O103": [10.64, 4.98, 5.04], "O104": [9.79, 2.27, 4.22], "Al105": [5.34, 7.37, 5.53]}}, {"charge": "−1", "unpaired_electrons": 1, "carriers": "some trapped elsewhere in the film", "lowest_of_the_charges_tried_at_fermi_levels": "above 4.79 eV", "formation_energy_in_r2scan_ev": 5.91, "correction_included_in_hse06_ev": 0.31, "bonds_of_the_added_Al": "O at 1.76, O at 1.76, O at 1.79, O at 1.80 Å", "atoms_with_most_spin": [{"atom": "Al18", "spin": 0.15, "from_the_added_atom_angstrom": 6.5, "bonds": "O at 1.74, O at 1.76, O at 1.79, O at 1.81 Å"}, {"atom": "La36", "spin": 0.14, "from_the_added_atom_angstrom": 3.1, "bonds": "O at 2.26, O at 2.40, O at 2.41, O at 2.42, O at 2.50, O at 2.55, O at 3.16 Å"}, {"atom": "La24", "spin": 0.12, "from_the_added_atom_angstrom": 5.9, "bonds": "O at 2.38, O at 2.39, O at 2.39, O at 2.44, O at 2.49, O at 2.56 Å"}, {"atom": "La31", "spin": 0.12, "from_the_added_atom_angstrom": 3.9, "bonds": "O at 2.21, O at 2.41, O at 2.45, O at 2.53, O at 2.66 Å"}], "other_minima": [{"uncorrected_energy_over_this_in_hse06_ev": 1.14, "unpaired_electrons": 1, "carriers": "on or beside the defect"}], "unpaired_electrons_tried_in_either_method": [1], "starts": {"HSE06": 2, "r²SCAN": 18}, "largest_force_ev_per_angstrom": 0.036, "relaxed_positions_of_atoms_that_moved_over_0.15_angstrom": {"Al1": [9.34, 8.85, 7.87], "Al2": [11.66, 7.03, 7.08], "Al5": [8.51, 8.68, 0.75], "Al6": [2.93, 4.81, 9.46], "Al10": [3.64, 7.88, 3.19], "Al12": [4.61, 10.9, 8.92], "Al13": [4.48, 2.51, 10.63], "Al18": [2.13, 10.48, 10.28], "Al19": [3.25, 1.13, 0.81], "Al20": [4.91, 1.61, 3.68], "La22": [5.19, 9.94, 1.53], "La24": [2.29, 7.21, 0.45], "La25": [7.93, 5.79, 7.69], "La27": [9.14, 8.44, 4.65], "La28": [5.93, 10.31, 5.27], "La29": [9.73, 0.05, 10.98], "La31": [2.0, 8.94, 6.91], "La32": [8.22, 0.72, 3.0], "La35": [6.14, 5.99, 11.67], "La36": [4.79, 7.18, 8.56], "La37": [10.4, 0.6, 6.13], "O42": [6.55, 6.04, 9.42], "O43": [5.4, 9.42, 9.27], "O44": [6.41, 11.29, 3.08], "O46": [6.82, 8.18, 5.08], "O49": [0.5, 2.74, 2.8], "O50": [3.14, 5.58, 7.91], "O52": [7.7, 4.79, 0.89], "O53": [12.35, 10.59, 9.91], "O54": [4.04, 5.78, 10.49], "O55": [9.42, 9.97, 6.55], "O56": [2.89, 10.74, 8.66], "O57": [8.28, 4.57, 3.45], "O58": [3.63, 3.03, 0.87], "O59": [9.35, 10.2, 0.94], "O60": [11.31, 5.47, 0.91], "O64": [12.11, 8.62, 0.01], "O66": [9.9, 7.35, 7.04], "O70": [4.03, 6.68, 4.43], "O71": [8.19, 3.79, 6.07], "O73": [10.87, 7.74, 3.17], "O74": [7.89, 10.86, 9.5], "O75": [3.85, 0.89, 2.43], "O76": [11.79, 5.36, 7.54], "O77": [9.26, 7.29, -0.02], "O78": [3.25, 10.47, 0.19], "O80": [5.44, 4.75, 2.14], "O82": [11.91, 2.65, 6.37], "O83": [4.44, 9.34, 3.69], "O84": [0.46, 7.59, 8.39], "O85": [9.9, 10.41, 3.81], "O86": [5.67, 6.11, 6.59], "O87": [10.19, 9.16, 9.37], "O88": [4.46, 0.74, 10.75], "O89": [1.9, 7.99, 2.78], "O90": [4.4, 7.7, 1.57], "O91": [7.74, 8.3, 8.34], "O92": [3.77, 3.16, 3.75], "O94": [0.6, -0.37, 7.0], "O95": [4.39, 8.6, 6.49], "O97": [8.06, 8.0, 2.31], "O98": [1.7, 1.36, -0.04], "O101": [12.59, 7.67, 5.75], "O102": [7.34, 1.05, 6.11], "O103": [10.67, 4.96, 4.95], "Al105": [5.29, 7.41, 5.48]}}]}